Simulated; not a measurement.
{"formula": "NaIn2TiI6", "space_group": "P1", "property": "magnetic ground state among collinear orders", "method": {"name": "r²SCAN+U+rVV10 (U = 1.4 eV on Ti)", "program": "dft", "known_error": "On oxides and halides with a U in our tests, it told rightly whether a magnet has a net moment or is an antiferromagnet in 158 of 184, missed measured ordered moments by 0.3 μB on average, and gave an order to 10 of 11 that really have none. Its competing phases and elements may have used any of our builds. Put on one zero, their energies agreed within 0.13 meV per atom in nine of ten, but about one magnetic run in fifty ended in another state."}, "notes": ["The moments are spins alone, and a site's is that within a sphere whose radius is about 0.4 of its atom's shortest bond.", "The values with spin–orbit coupling rest on a further run, with no atom moved and the spins started along c. All the others leave it out.", "In our tests on five chlorides and bromides, the gap in r²SCAN with a U was up to 1.5 eV too narrow.", "A U can give moments to a compound with one d electron that really has none, as it does the metal SrVO₃, and VO₂, whose ions really pair.", "With a U, an order of the d orbitals can distort a crystal far more than it really does."], "caution": "Some of these results are doubtful; see the notes after them.", "values": {"magnetic_order": "ferromagnetic", "kind_of_order_is_decided_in_this_method": false, "net_moment_μB_per_formula_unit": 1.0, "magnetisation_T": 0.031, "site_moments_μB": {"Ti": 0.97}, "with_spin_orbit": {"sizes_of_spin_moments_μB": {"Ti": 0.97}, "net_spin_moment_μB_per_formula_unit": 1.01}, "without_it_on_the_same_k_points": {"sizes_of_spin_moments_μB": {"Ti": 0.97}, "net_spin_moment_μB_per_formula_unit": 1.0}, "list_of_orders": [{"order": "parallel spins", "energy_meV_per_magnetic_atom": 0}, {"order": "spins opposed in half of the Ti–Ti pairs at 8.06 Å and none at 8.08 Å", "energy_meV_per_magnetic_atom": 0.1}, {"order": "spins opposed in none of the Ti–Ti pairs at 8.06 Å and all at 8.08 Å", "energy_meV_per_magnetic_atom": 0.1}, {"order": "spins opposed in half of the Ti–Ti pairs at 8.06 Å and all at 8.08 Å", "energy_meV_per_magnetic_atom": 0.2}, {"order": "spins opposed in all of the Ti–Ti pairs at 8.06 Å and all at 8.08 Å", "energy_meV_per_magnetic_atom": 0.2}]}, "structure": {"cell": {"a": 8.056, "b": 8.059, "c": 8.08, "alpha": 61.24, "beta": 61.09, "gamma": 61.32}, "sites": [["Na", "1a", 0, 0, 0], ["In", "1a", 0.2141, 0.2099, 0.2124], ["In", "1a", 0.7242, 0.7211, 0.7271], ["Ti", "1a", 0.5065, 0.5058, 0.5048], ["I", "1a", 0.1847, 0.3535, 0.7366], ["I", "1a", 0.2915, 0.8373, 0.6456], ["I", "1a", 0.3544, 0.7428, 0.1802], ["I", "1a", 0.6481, 0.2887, 0.8384], ["I", "1a", 0.7392, 0.182, 0.3551], ["I", "1a", 0.8385, 0.6461, 0.2892]], "relaxed_in": "r²SCAN+U+rVV10 (U = 1.4 eV on Ti)", "starting_structure": "a calculated one from the Alexandria database"}, "ground_state": {"method": "r²SCAN+U+rVV10", "program": "dft", "energy_above_hull_meV_per_atom": 65}, "notes_on_the_results": {"notes": ["By their coarse meshes of k-points, the list's energies can be several meV off.", "The crystal's structure is within 0.1 Å of space group R3.", "The crystal's relaxation began in space group R3 with 10 atoms in the primitive cell, and didn't keep that symmetry.", "The magnetic order is undecided, since the lowest states are too close to rank with confidence. One of them has opposed spins and no net moment, and the values are for another. The spins lie 8.1 Å or more apart and hardly couple, so they would be paramagnetic at all but the lowest temperatures.", "This is the lowest state found from nine collinear starts. The list's distances and energies, per Ti, are from rougher runs with fewer k-points, on the structure relaxed from parallel spins. With the full k-points, and relaxed only where that promised a gain, the best other state lies 0.1 meV per Ti higher. The gap depends on the order: in r²SCAN+U+rVV10 and on the same k-points, another state, with opposed spins and no net moment, has a gap that is 0.15 eV wider. The list leaves out further states, from +0.3 up.", "The electrons with a U may settle in several states, and this is the lowest that a search found in this cell. The orbitals with a U have less symmetry than the starting structure, and the atoms were free to follow. A run that starts from free atoms' orbitals, with high parallel spins, ends instead in a metal. That lies 30 meV per atom above the lowest state that a search of the orbitals finds, with both on a starting guess that a learned potential had relaxed and DFT hadn't."]}}